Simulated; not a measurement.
{"formula": "YbZn2As2", "space_group": "P-3m1", "property": "optical response and colour of a metal", "method": {"name": "r²SCAN", "program": "dft", "known_error": "In our tests on 21 metals, its reflectance near 633 nm missed the measured one by 4 percentage points in the median, but by 19 to 28 in copper, TiN and AuAl₂, and in an earlier test by 38 in VN."}, "notes": ["The spectrum is that of independent particles, without local fields or spin–orbit coupling. The free electrons' damping isn't calculated, but taken as 0.1 eV. The transitions between bands are smeared by 0.1 eV, and their lifetimes, which would smooth peaks and dips, are left out.", "A reflectance is a flat surface's at normal incidence, and the colour is that of its mirror reflection in daylight. They and ε are means over polarisations. The film is free-standing and has that mean ε, and the sunlight is AM1.5G. The sphere is far smaller than the wavelength, and a value for a range is a mean over photon energy. The dip is the lowest clear local minimum from 390 to 750 nm, and its place is only rough.", "Correlation, which makes the electrons of a narrow f band heavier, is left out, so the real plasma energies are probably lower. r²SCAN misplaces the f levels of Yb, so the transitions from or to them are unreliable.", "The remaining notes are on the crystal's structure and ground state.", "r²SCAN binds trivalent Yb too weakly, by about 0.6 eV for each Yb atom beyond its usual error, and divalent YbCl₂ by 0.4, in our tests against measurement."], "caution": "Some of these results are doubtful; see the notes after them.", "values": {"unscreened_plasma_energy_of_free_electrons_eV": null, "polarisation_of_plasmon_and_onset": "none, as they are those of the mean ε", "lowest_plasmon_eV": null, "interband_onset_eV": null, "reflectance_percent": {"450 nm": 42, "550 nm": 35, "633 nm": 32, "650 nm": 32}, "permittivity_at_633_nm": {"ε1": 12, "ε2": 4.4}, "dip_in_reflectance": {"wavelength_nm": 720, "reflectance_percent": 31}, "interband_ε2": {"0.5 eV": 9.9, "0.75 eV": 8.7, "1 eV": 7.3, "1.25 eV": 5.8, "1.5 eV": 5.9, "2 eV": 4.2, "3 eV": 13, "5 eV": 13}, "colour_CIELAB": {"L*": 66, "a*": 0, "b*": -9, "C*": 9}, "sunlight_absorbed_by_an_opaque_piece_percent": 65, "daylight_through_a_10_nm_film_percent": 49, "width_of_hyperbolic_range_eV": 0.0, "absorption_of_a_small_sphere_in_water_um2_per_um3": {"400 to 700 nm": 4.9, "700 to 1350 nm": 3.7}, "mean_interband_ε2_from_800_to_2500_nm": 7.3}, "structure": {"cell": {"a": 4.155, "c": 6.818}, "sites": [["Yb", "1a", 0, 0, 0], ["Zn", "2d", "1/3", "2/3", 0.365], ["As", "2d", "1/3", "2/3", 0.7444]], "relaxed_in": "r²SCAN", "starting_structure": "a calculated one from the Materials Project"}, "ground_state": {"method": "r²SCAN", "program": "dft", "energy_above_hull_meV_per_atom": 0, "magnetic_order": "none"}, "notes_on_the_results": {"notes": ["In this method it is a semimetal, whose few free carriers depend on how the Fermi level is smeared. Their plasma energy comes out about 1.2 eV (1.4 across c and 0.7 along c), which is too rough to count as a value, and the plasmon gets none either.", "Up to 8 eV, the mean ε₂ of the transitions between bands has a local peak of 20 at 3.7 eV. It is already over 1 at 0.3 eV, the lowest energy that is looked at, so no onset is given.", "Between 0.5 and 5 eV, a small sphere of it in water absorbs with its most prominent peak at 1.60 eV, where its cross-section for each volume is 4.1 μm² per μm³ and ε is 11 + 7.5i for the polarisation that absorbs most. By 5 eV that cross-section has risen further, to 41. The sphere's plasmon needs ε₁ near −3.5 and a small ε₂.", "From 4.59 eV to 4.82 eV, ε₁ is negative for one polarisation and positive for another. But to count as hyperbolic it has to be larger in size than ε₂ in both, and no such range is 0.05 eV wide. Within that stretch it comes nearest at 4.73 eV, where ε is −1.6 + 15i across c and 1.5 + 15i along c.", "The remaining notes are on the crystal's structure and ground state.", "r²SCAN puts ytterbium's filled 4f states too high, which often closes a gap. In that functional the crystal's electrons nearly fill whole bands, so the real one may well be a semiconductor.", "Spin–orbit coupling takes the ground state's density of states at the Fermi level from 0.14 to 1.52 per eV per atom. So large a change may come from a sharp peak, and is then unreliable."]}, "run_times": {"this_property": ["r²SCAN single point with independent-particle optics (5 atoms, 756 k-points, 35 empty bands): 16 min on 4 vCPUs (AMD EPYC)."]}}